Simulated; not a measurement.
{"formula": "Ba4YFe3O12", "space_group": "P-1", "property": "relaxed structure and formation energy", "method": {"name": "r²SCAN+U (U = 2.5 eV on Fe)", "program": "dft", "known_error": "On oxides and halides with a U in our tests, it missed measured formation enthalpies by 0.03 eV per atom and volumes by 1% on average. Its competing phases and elements may have used any of our builds. Put on one zero, their energies agreed within 0.13 meV per atom in nine of ten, but about one magnetic run in fifty ended in another state."}, "notes": ["A learned potential took the relaxation's first steps, and DFT finished it. No distortion of lower symmetry was looked for, except any that an order of spins or orbitals brings, so the crystal may be unstable against one.", "The hull is built from a list of measured and predicted phases of these elements, in the same method. Most of those were relaxed by a learned potential and then loosely by DFT, which in a few left the potential's cell as it was.", "The energies of the metals with a U, and of O₂, F₂ and Cl₂, each have a shift that is fitted to measured formation enthalpies.", "A label such as Ba1 counts that element's sites, in the structure's order.", "The formation energy is relative to bcc Ba, hcp Y (ferromagnetic in r²SCAN, unlike the real metal; the moments lower that metal by about 40 meV per Y atom), Fe's fitted energy and O₂'s fitted energy.", "Its gap is called direct or indirect in the zone of the magnetic cell, which is twice as large as the crystal's primitive cell and folds its bands.", "In our tests on oxides, the gap in r²SCAN with a U missed measured ones by 0.5 eV on average, and was about as often too wide as too narrow.", "r²SCAN+U can choose the wrong magnetic order, or give one to a crystal that really has none."], "caution": "Some of these results are doubtful; see the notes after them.", "structure": {"cell": {"a": 5.772, "b": 5.874, "c": 10.045, "alpha": 74.78, "beta": 89.45, "gamma": 60.61}, "sites": [["Ba", "2i", 0.1331, 0.7341, 0.3931], ["Ba", "2i", 0.2936, 0.4172, 0.8506], ["Y", "1a", 0, 0, 0], ["Fe", "1f", 0.5, 0, 0.5], ["Fe", "2i", 0.3938, 0.2045, 0.228], ["O", "2i", 0.177, 0.2074, 0.3784], ["O", "2i", 0.1942, 0.5941, 0.1536], ["O", "2i", 0.2052, 0.1207, 0.128], ["O", "2i", 0.3434, 0.8691, 0.8802], ["O", "2i", 0.3816, 0.2383, 0.6077], ["O", "2i", 0.3898, 0.7885, 0.6267]], "relaxed_in": "r²SCAN+U (U = 2.5 eV on Fe)", "before_relaxation": {"source": "a guess, made by putting other elements into another crystal's structure, and relaxing or resizing it with learned potentials", "space_group": "R-3m", "cell": {"a": 5.75, "c": 28.16}, "sites": [["Ba", "6c", 0, 0, 0.1299], ["Ba", "6c", 0, 0, 0.2854], ["Y", "3a", 0, 0, 0], ["Fe", "3b", 0, 0, 0.5], ["Fe", "6c", 0, 0, 0.4139], ["O", "18h", 0.1467, 0.8533, 0.4587], ["O", "18h", 0.1535, 0.8465, 0.621]]}}, "values": {"formation_energy_eV_per_atom": -2.458, "energy_above_hull_meV_per_atom": 9, "band_gap_eV": 0.57, "gap_is_direct": false, "least_direct_gap_eV": 0.64, "density_g_per_cm3": 5.85, "volume_Å3_per_atom": 14.17, "magnetic_order": "antiferromagnetic", "kind_of_order_is_decided_in_this_method": true, "net_moment_μB_per_formula_unit": 0.0, "dimensions_of_bonding": 3, "is_polar": false, "nearest_neighbours_Å": {"Fe–O": 1.8, "Y–O": 2.19, "Ba–O": 2.71}, "neighbours": {"Ba1": "12 O at 2.71 to 3.32 Å [BaO₁₂ anticuboctahedron]", "Ba2": "12 O at 2.85 to 3.42 Å and 3 Fe (1 at 3.43, 1 at 3.44 and 1 at 3.50 Å) [BaO₁₂ cuboctahedron]", "Y": "6 O (2 at 2.19, 2 at 2.21 and 2 at 2.22 Å) [YO₆ octahedron]", "Fe1": "6 O (2 at 1.85 and 4 at 1.87 Å) [FeO₆ octahedron, angles 84 to 96°]", "Fe2": "6 O (5 at 1.80 to 1.95 and 1 at 2.38 Å) [FeO₆ octahedron, uneven bonds, angles 72 to 99°]", "O1 and O6": "2 Fe at 1.87 to 1.95 Å (87° apart) and 4 Ba at 2.88 to 3.02 Å", "O2": "1 Fe at 1.91 Å, 1 Y at 2.19 Å and 4 Ba (3 at 2.71 to 2.92 and 1 at 3.42 Å)", "O3 and O4": "1 Fe at 1.80 Å, 1 Y at 2.21 to 2.22 Å and 4 Ba at 2.89 to 3.32 Å", "O5": "2 Fe at 1.85 and 2.38 Å (75° apart) and 4 Ba at 2.80 to 2.89 Å"}, "shortest_distances_of_other_pairs_Å": {"Fe–Fe": 2.62, "Ba–Y": 3.64, "Ba–Ba": 3.93}, "lowest_mixture_of_other_formulas": [{"formula": "BaFeO3", "space_group": "R3m", "share_of_atoms": 0.5, "formation_energy_eV_per_atom": -2.208}, {"formula": "BaYFeO4", "space_group": "Pnma", "share_of_atoms": 0.35, "formation_energy_eV_per_atom": -2.96, "structure_is_from": "the Materials Project"}, {"formula": "BaO2", "space_group": "I4/mmm", "share_of_atoms": 0.15, "formation_energy_eV_per_atom": -2.186, "structure_is_from": "the Materials Project"}], "energy_above_that_mixture_meV_per_atom": 9}, "notes_on_the_results": {"notes": ["The crystal's relaxation began in space group R-3m with 20 atoms in the primitive cell, and didn't keep that symmetry.", "Through its 12 O, Ba1 shares faces with 7 Ba, 1 Y and 6 Fe, and corners with 9 Ba and 3 Fe. Through its 12 O, Ba2 shares faces with 7 Ba, 3 Y and 4 Fe, and corners with 9 Ba and 3 Fe. Through its 6 O, Y shares faces with 8 Ba, and corners with 6 Fe. Through its 6 O, Fe1 shares faces with 6 Ba and 2 Fe, and corners with 6 Ba. Through its 6 O, Fe2 shares faces with 7 Ba and 1 Fe, and corners with 3 Ba and 3 Y.", "Another structure of this formula, one built by analogy with a form of Ba₄CeMn₃O₁₂, in space group R-3m, lies 11 meV per atom above the crystal.", "In rougher runs, whose k-points may differ, another magnetic order lies only 1.7 meV per Fe above the one that is given, and has a gap in r²SCAN+U that is about 0.4 eV wider.", "Occupations of the d shells' natural orbitals, out of 1 for each spin, with U = 2.5 eV on Fe: Fe1, majority 1.00, 0.99 × 2, 0.68, 0.67 and minority 0.45, 0.42, 0.27, 0.24, 0.20; Fe2, majority 1.00, 0.99 × 2, 0.98, 0.68 and minority 0.37, 0.32, 0.18, 0.17 × 2.", "The electrons with a U may settle in several states, and this is the lowest that a search found in this cell."]}, "run_times": {"relaxation_and_ground_state": ["The learned potential PET-OMat, first guess at the structure, which DFT may not use (20 atoms): 8 s on 4 vCPUs (Intel Xeon).", "r²SCAN+U single point, 14 runs (20 atoms): from 18 s to 56 s (both of those: 32 k-points, spin-polarised) on 4 vCPUs (AMD EPYC), summing to 7.7 min.", "r²SCAN+U single point, 50 runs (spin-polarised): from 7 s (20 atoms, 64 k-points, light settings) to 50 s (40 atoms, 80 k-points) on 16 vCPUs (AMD EPYC), summing to 19 min.", "r²SCAN+U search for the lowest filling of the orbitals, 2 runs (20 atoms, spin-polarised, light settings): 2.0 min (15 k-points) and 5.5 min (16 k-points) on 4 vCPUs (AMD EPYC).", "r²SCAN+U search for the lowest filling of the orbitals (40 atoms, 8 k-points, spin-polarised, light settings): 15 s on 16 vCPUs (AMD EPYC).", "r²SCAN+U relaxation, 7 runs (spin-polarised): from 23 s (20 atoms, 64 k-points, 8 steps) to 2.6 min (40 atoms, 80 k-points, 16 steps) on 16 vCPUs (AMD EPYC), summing to 6.3 min.", "r²SCAN+U single point (20 atoms, 108 k-points, light settings): 16 s on 4 vCPUs (AMD EPYC).", "r²SCAN+U single point, 4 runs (spin-polarised, light settings): from 25 s (20 atoms, 108 k-points) to 91 s (40 atoms, 54 k-points) on 16 vCPUs (AMD EPYC), summing to 3.4 min.", "r²SCAN+U single point with band energies, 3 runs (40 atoms, 90 k-points, spin-polarised): from 47 s (bands at 15 k-points) to 2.1 min (bands at 170 k-points) on 16 vCPUs (AMD EPYC), summing to 4.0 min.", "Together these used 9.8 vCPU-hours."]}}